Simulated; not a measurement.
{"formula": "Cs5Nb2S4Cl9", "space_group": "Immm", "property": "Seebeck coefficient against doping and temperature", "of": {"carriers": "holes"}, "method": {"name": "Boltzmann equation at a constant relaxation time, on r²SCAN's bands with spin–orbit coupling and without rVV10", "program": "The DFT code and BoltzTraP2 26.3.1", "known_error": "In our only tests with gaps over 1 eV in r²SCAN, on three oxides and TiCoSb, whose gaps reach 2.2 eV, it fell short of all 14 measured coefficients, typically by a third. Our checks add no k-points between the lines that a note describes, so a value can occasionally be off by several times what they show, above all where many bands cross near an edge, as in a supercell."}, "notes": ["Each mass is that of one parabolic band with as many holes and the same conductivity or Seebeck coefficient.", "While one sign of carrier conducts, the coefficient depends on how the relaxation time changes with energy, and not on its length. The second set of values has scattering in proportion to the density of states, which in doped crystals missed measurements by more, nearly always falling short, and sometimes had the wrong sign.", "The highest power factor is sought among the dopings of 10¹⁷ to 10²¹ per cm³ that give the coefficient the carriers' own sign, and leave the Fermi level within 0.5 eV of the gap.", "Doping only moves the Fermi level in the static crystal's bands, which is crude at 10²¹ per cm³. Phonon drag and polarons are left out, and whether the crystal can be so doped or so heated isn't calculated.", "The remaining notes are on the crystal's structure and ground state.", "The gap in r²SCAN+rVV10 is typically 20 to 30% too narrow, by our tests."], "caution": "Some of these results are doubtful; see the notes after them.", "structure": {"cell": {"a": 7.167, "b": 10.336, "c": 16.25}, "sites": [["Cs", "2a", 0, 0, 0], ["Cs", "8l", 0, 0.2798, 0.3369], ["Nb", "4j", 0.5, 0, 0.4106], ["S", "8n", 0.2475, 0.4029, 0], ["Cl", "2b", 0, 0.5, 0.5], ["Cl", "8l", 0, 0.254, 0.1295], ["Cl", "8m", 0.2596, 0, 0.2962]], "relaxed_in": "r²SCAN+rVV10", "starting_structure": "a calculated one from the Materials Project"}, "values": {"net_doping_per_cm3": [1e+18, 1e+19, 1e+20, 1e+21], "seebeck_coefficient_microvolt_per_K": {"300 K": [666, 467, 266, 46], "600 K": [690, 491, 291, 70], "900 K": [699, 500, 300, 77]}, "seebeck_coefficient_with_scattering_by_density_of_states_microvolt_per_K": {"300 K": [701, 503, 301, 68], "600 K": [716, 517, 316, 86], "900 K": [716, 518, 316, 87]}, "seebeck_coefficient_by_axis_microvolt_per_K": {"a": {"300 K": [666, 467, 266, 46], "600 K": [690, 491, 291, 70], "900 K": [699, 500, 299, 76]}, "b": {"300 K": [648, 449, 250, 64], "600 K": [706, 507, 309, 118], "900 K": [736, 538, 339, 137]}, "c": {"300 K": [668, 470, 270, 71], "600 K": [720, 522, 323, 125], "900 K": [746, 548, 348, 141]}}, "conductivity_over_relaxation_time_1e18_per_ohm_m_s": {"300 K": [0.0098, 0.098, 0.98, 8.9], "600 K": [0.0091, 0.091, 0.9, 8.0], "900 K": [0.0082, 0.082, 0.81, 6.9]}, "conductivity_over_relaxation_time_by_axis_1e18_per_ohm_m_s": {"a": {"300 K": [0.029, 0.29, 2.9, 27], "600 K": [0.027, 0.27, 2.7, 24], "900 K": [0.024, 0.24, 2.4, 20]}, "b": {"300 K": [4.1e-05, 0.00041, 0.0039, 0.033], "600 K": [3.7e-05, 0.00037, 0.0036, 0.037], "900 K": [3.8e-05, 0.00038, 0.0038, 0.04]}, "c": {"300 K": [7.4e-05, 0.00074, 0.0073, 0.075], "600 K": [7.7e-05, 0.00077, 0.0077, 0.086], "900 K": [8.3e-05, 0.00083, 0.0084, 0.094]}}, "undoped_seebeck_coefficient_microvolt_per_K": {"900 K": 315}, "undoped_seebeck_coefficient_with_scattering_by_density_of_states_microvolt_per_K": {"900 K": 412}, "undoped_seebeck_coefficient_by_axis_microvolt_per_K": {"a": {"900 K": 318}, "b": {"900 K": -430}, "c": {"900 K": 115}}, "undoped_conductivity_over_relaxation_time_1e18_per_ohm_m_s": {"900 K": 7.7e-05}, "undoped_conductivity_over_relaxation_time_by_axis_1e18_per_ohm_m_s": {"a": {"900 K": 0.00023}, "b": {"900 K": 6.2e-07}, "c": {"900 K": 9e-07}}, "undoped_carriers_of_each_sign_per_cm3": {"900 K": 6000000000000000.0}, "fermi_level_below_the_valence_band_top_eV": {"300 K": [-0.16, -0.1, -0.04, 0.08], "600 K": [-0.34, -0.22, -0.1, 0.08], "900 K": [-0.53, -0.35, -0.17, 0.07]}, "conductivity_mass_in_electron_masses": {"300 K": [2.9, 2.9, 2.9, 3.2], "600 K": [3.1, 3.1, 3.1, 3.5], "900 K": [3.4, 3.4, 3.5, 4.1]}, "seebeck_mass_in_electron_masses": {"300 K": [3.8, 3.8, 3.6, 1.6], "600 K": [2.3, 2.3, 2.2, 1.2], "900 K": [1.6, 1.6, 1.6, 0.89]}, "highest_power_factor_over_relaxation_time_1e10_W_per_m_K2_s": {"300 K": 8.1, "600 K": 9.7, "900 K": 9.5}, "doping_at_that_power_factor_per_cm3": {"300 K": 2e+20, "600 K": 3e+20, "900 K": 3e+20}, "seebeck_coefficient_at_that_power_factor_microvolt_per_K": {"300 K": 189, "600 K": 194, "900 K": 199}, "gap_of_these_bands_eV": 1.88}, "ground_state": {"method": "r²SCAN+rVV10", "program": "dft", "energy_above_hull_meV_per_atom": 0, "magnetic_order": "none"}, "notes_on_the_results": {"notes": ["The bands have a gap of 1.88 eV, against a gap of 1.89 eV without spin–orbit coupling.", "Within 0.3 eV of their top, the valence bands have maxima at the zone-boundary point k = (0.5, 0.5, 0) (one valley). Here k is in the reciprocal axes of the conventional cell. Valleys with a barrier of under 15 meV between them count as one. Where two bands cross, the interpolation can make the crossing look like a valley.", "The sums count the calculated bands' states within 1.2 eV of the band edges, with BoltzTraP2's limit on the Fermi function's argument (fd._FD_XMAX) set to 60. For the second set, our script finds the mean squared velocity at each energy in bins of 0.005 meV, on up to eight randomly shifted k-meshes.", "BoltzTraP2 interpolated the bands from 382 k-points that symmetry leaves distinct, and misses further points near the edges by about 2 meV. The crystal's lattice planes lie up to 8.7 Å apart, so each k-point near a band edge was put on a line of 16 across the zone, at right angles to those planes. As a check, the sums were repeated with lines of half as many, with other random shifts. That changes the given tables of Seebeck coefficients and conductivities by 1% or less, with a coefficient's size taken as at least 86 μV/K and at most 500.", "The undoped values hang on the gap, and the coefficient above all on the assumption that electrons and holes have the same relaxation time. At 900 K they hold only for a perfect crystal, since a real one's defects can outnumber so few carriers. At 300 and 600 K so few carriers cross the gap that they aren't given.", "The values without an axis are for grains of all orientations side by side. It can conduct under 5% as well along b and along c as it does at best, so the coefficient there is of little use."]}, "run_times": {"this_property": ["r²SCAN single point, 2 runs (20 atoms): 14 s (24 k-points) and 35 s (72 k-points) on 4 vCPUs (AMD EPYC).", "r²SCAN single point with band energies, 2 runs (20 atoms, 24 k-points): 12 s (bands at 24 k-points) and 25 s (bands at 35 k-points) on 16 vCPUs (AMD EPYC).", "r²SCAN+SOC single point with band energies, 2 runs (20 atoms, 24 k-points): 15 s (bands at 17 k-points) and 45 s (bands at 50 k-points) on 16 vCPUs.", "r²SCAN+SOC single point with band energies, 2 runs (20 atoms, 24 k-points): 2.7 min (bands at 174 k-points) and 3.6 min (bands at 175 k-points) on 16 vCPUs (Intel Xeon).", "BoltzTraP2, band interpolation and Boltzmann transport, 2 runs (20 atoms, 10 bands): 11 s (382 irreducible k-points) and 11 s (174 irreducible k-points) on 4 vCPUs (AMD EPYC).", "BoltzTraP2, band interpolation and search for valleys (20 atoms, 10 bands, 39 irreducible k-points): 2 s on 4 vCPUs (AMD EPYC).", "Together these used 2.2 vCPU-hours."]}}